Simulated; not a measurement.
{"formula": "MnCo2GaC", "space_group": "P4/mmm", "property": "electric field gradients and quadrupole couplings", "method": {"name": "r²SCAN", "program": "dft", "known_error": "In our tests on 74 crystals, none a known magnet or with a U, 83 quadrupole couplings lay typically 10% from the measured ones, but small ones can be far off, and in four salts with nearly degenerate d orbitals Fe's Mössbauer splittings were mostly 1.6 to 3 times too large."}, "notes": ["The gradients are for atoms at rest. Vzz is the tensor's principal value of largest size. A coupling is the size of eQVzz/h, for the isotope's tabulated quadrupole moment Q (Stone, IAEA, INDC(NDS)-0833, 2021).", "The gradients are those of the magnetic state, whose order, uneven filling of the orbitals or slight distortion can give a site a gradient or an asymmetry that the structure's symmetry forbids. Where it makes a site's atoms differ, the largest is given. An NQR line leaves out the hyperfine field of that order, which would split it.", "The remaining notes are on the crystal's structure and ground state.", "r²SCAN puts the magnetic metals Cr, Fe and Co too low in energy beside many of their compounds, so one that has been made can seem unstable, most of all where that element is among its competing phases.", "r²SCAN can give a metal moments that are too large, or that the real one lacks, and can choose the wrong order."], "caution": "Some of these results are doubtful; see the notes after them.", "values": {"sites": {"Mn": {"Vzz_1e21_V_per_m2": -11.5, "asymmetry": 0.01, "isotope": "55Mn", "quadrupole_coupling_size_MHz": 91.8, "highest_NQR_line_MHz": 27.5}, "Co": {"Vzz_1e21_V_per_m2": -3.03, "asymmetry": 0.41, "isotope": "59Co", "quadrupole_coupling_size_MHz": 30.8, "highest_NQR_line_MHz": 6.49}, "Ga": {"Vzz_1e21_V_per_m2": 3.25, "asymmetry": 0.15, "Vzz_axis": "at 52° to its shortest bond (to Co)", "isotope": "69Ga", "quadrupole_coupling_size_MHz": 13.4, "highest_NQR_line_MHz": 6.75}, "C": {"Vzz_1e21_V_per_m2": -0.65, "asymmetry": 0.39}}}, "structure": {"cell": {"a": 3.795, "c": 3.848}, "sites": [["Mn", "1a", 0, 0, 0], ["Co", "2e", 0, 0.5, 0.5], ["Ga", "1c", 0.5, 0.5, 0], ["C", "1b", 0, 0, 0.5]], "relaxed_in": "r²SCAN", "starting_structure": "a calculated one from the Alexandria database"}, "ground_state": {"method": "r²SCAN", "program": "dft", "energy_above_hull_meV_per_atom": 160, "magnetic_order": "antiferromagnetic"}, "notes_on_the_results": {"notes": ["By Löwdin's projections, Ga's p orbital along the axis of Vzz holds 0.83 electrons, and the two across it 0.90 each on average. These counts move charge from anions to cations, so they compare only between sites with like neighbours, and to about 0.03 electron. In our tests an imbalance of under 0.2 electron followed the gradient poorly.", "At Mn, Co and C, a coarser mesh of k-points may change the gradient by up to a quarter, or by 0.04 × 10²¹ V/m² where it is small.", "The remaining notes are on the crystal's structure and ground state.", "In its magnetic order, a distortion strains the crystal by up to 2.3%, which is averaged out in the structure that is given."]}, "run_times": {"this_property": ["r²SCAN single point with electric field gradients, 2 runs (10 atoms, spin-polarised): 45 s (12×12×12 k-mesh) and 3.3 min (3,600 k-points) on 16 vCPUs.", "r²SCAN single point (10 atoms, 800 k-points, spin-polarised): 35 s on 16 vCPUs (AMD EPYC).", "Together these used 74 vCPU-minutes."]}}